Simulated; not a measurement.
{"formula": "TiMnRhIr", "space_group": "F-43m", "property": "Mössbauer parameters", "of": {"nucleus": "193Ir"}, "method": {"name": "r²SCAN", "program": "dft", "known_error": "In our tests its isomer shifts missed 7 measured ones by 0.12 mm/s on average, of a range of 2.5, but none was in an alloy."}, "notes": ["The parameters are for atoms at rest. They are calculated with harder PAW data than usual. Velocities are for the γ ray of 73 keV.", "The hyperfine field rests on the calculated magnetic order, leaves out its orbital and dipolar parts, which can be as large, and isn't given as a value. It has hardly been tested at this nucleus, and may be several times off.", "The isomer shift is against Ir metal, from the density at the nucleus by a straight line that is fitted to the measured shifts of 7 sites. So few sites make the known error itself unsure, and five of them are complex ions, which we calculated in salts of our own choice.", "The values leave out spin–orbit coupling.", "The remaining notes are on the crystal's structure and ground state.", "r²SCAN can give a metal moments that are too large, or that the real one lacks, and can choose the wrong order."], "structure": {"cell": {"a": 6.132}, "sites": [["Ti", "4a", 0, 0, 0], ["Mn", "4b", 0.5, 0.5, 0.5], ["Rh", "4c", 0.25, 0.25, 0.25], ["Ir", "4d", 0.75, 0.75, 0.75]], "relaxed_in": "r²SCAN", "starting_structure": "a calculated one from the Alexandria database"}, "values": {"sites": {"Ir": {"isomer_shift_mm_per_s": 0.87, "quadrupole_splitting_mm_per_s": 0, "contact_hyperfine_field_T": null}}}, "ground_state": {"method": "r²SCAN", "program": "dft", "energy_above_hull_meV_per_atom": 0, "magnetic_order": "ferromagnetic"}, "notes_on_the_results": {"notes": ["At Ir the calculation gives a contact hyperfine field of −65.8 T, counted as positive along the crystal's net spin moment.", "By Löwdin's projections, Ir's d orbitals hold 8.11 electrons. These counts move charge from anions to cations, so they compare only between sites with like neighbours, and to about 0.03 electron."]}, "run_times": {"this_property": ["r²SCAN single point with electric field gradients (4 atoms, 26×26×26 k-mesh, spin-polarised, 800 eV cutoff): 81 s on 16 vCPUs (AMD EPYC).", "r²SCAN single point with electric field gradients (4 atoms, 19×19×19 k-mesh, spin-polarised, 800 eV cutoff): 2.3 min on 4 vCPUs (AMD EPYC).", "r²SCAN single point (4 atoms, 15×15×15 k-mesh, spin-polarised): 53 s on 4 vCPUs (AMD EPYC).", "Together these used 34 vCPU-minutes."]}}